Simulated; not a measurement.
{"formula": "YTaO4", "space_group": "C2/c", "property": "orbital make-up of the electronic states", "method": {"name": "r²SCAN, with Löwdin's projections of the states", "program": "our DFT code", "known_error": "In our tests on 61 crystals, our DFT code and VASP agreed within 0.05 eV on a centre and 1 point on a share nine times in ten, but another choice of orbitals often changes a share by 10 to 60% of itself, and typically moves a centre by 0.1 eV, or by 0.3 for an early metal's d and 0.7 for a metal's p."}, "notes": ["Our DFT code projects the states on free atoms' orbitals, made orthogonal by Löwdin's method, and our own script averages over energy, so counts and shares are approximate.", "A shell's centre is the mean energy of the middle 80% of its filled states, over all its element's atoms, and its marks are the means around their 10% and 90% points. Its count includes its share of the bonds, so a formally empty shell has one too.", "What a shell has below the lowest energy that is counted, as in the 2s bands of N, O and F, is left out, so its count can be short.", "Energies are from the valence-band top, and states are counted down to −12 eV. A shell may have gaps between its marks, so its centre is a mean and needn't be a level. Weight in a distant band can pull a mark far out, and the centre too.", "The shares of the highest filled and the lowest empty state are means over any states that are degenerate with them. Those within 0.3 eV can differ, since a flatter band nearby can outweigh that state.", "The rest of the states lies in shells that aren't named, such as most elements' outer s, or in no orbital, as between the atoms. Most metals' empty p shells aren't projected on, so their neighbours' counts and shares take in part of that weight.", "The d shell of Y is wide enough to take in part of the neighbours' states, so its weight in the filled states can be too high.", "These states are calculated without spin–orbit coupling, which would split Ta 5d.", "The remaining notes are on the crystal's structure and ground state.", "In a wide-gap oxide of Ti, V, Nb, Ta, Mo or W, the gap in r²SCAN is typically 0 to 15% below the measured edge of absorption, by our tests."], "structure": {"cell": {"a": 6.991, "b": 10.968, "c": 5.06, "beta": 130.66}, "sites": [["Y", "4e", 0, 0.1315, 0.25], ["Ta", "4e", 0, 0.6019, 0.25], ["O", "8f", 0.1575, 0.2903, 0.6608], ["O", "8f", 0.2426, 0.4685, 0.2117]], "relaxed_in": "r²SCAN", "starting_structure": "a calculated one from the Materials Project"}, "values": {"filled_shells": {"Y 4d": {"electrons_per_atom": 1.1, "centre_eV": -2.85, "lower_mark_eV": -4.4, "upper_mark_eV": -1.0}, "Ta 5d": {"electrons_per_atom": 2.4, "centre_eV": -3.45, "lower_mark_eV": -4.5, "upper_mark_eV": -1.7}, "O 2p": {"electrons_per_atom": 4.9, "centre_eV": -2.15, "lower_mark_eV": -4.2, "upper_mark_eV": -0.5}}, "shares_within_0.3_eV_of_the_valence_band_top_percent": {"O 2p": 96, "Y 4d": 1, "Ta 5d": 1, "the rest": 2}, "shares_within_0.3_eV_of_the_conduction_band_bottom_percent": {"Ta 5d": 68, "O 2p": 14, "Y 4d": 14, "the rest": 4}, "shares_of_the_highest_filled_state_percent": {"O 2p": 98, "Y 4d": 1, "the rest": 2}, "shares_of_the_lowest_empty_state_percent": {"Ta 5d": 70, "Y 4d": 17, "O 2p": 11, "the rest": 2}}, "ground_state": {"method": "r²SCAN", "program": "our DFT code", "energy_above_hull_meV_per_atom": 0, "magnetic_order": "none"}, "run_times": {"this_property": ["Our DFT code, r²SCAN single point with density of states (12 atoms, 6×6×6 k-mesh, 12×12×12 k-mesh for the density of states): 21 s on 16 vCPUs (AMD EPYC)."]}}